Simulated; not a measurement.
{"formula": "ZrWO4", "space_group": "I4_1/amd", "property": "refractive index and optical absorption", "method": {"name": "r²SCAN+U by independent particles, moved to HSE06's gap, without excitons, local fields, phonons or spin–orbit coupling", "program": "dft", "known_error": "We have no test on magnets, and in our tests on 54 other crystals with direct gaps over 1.2 eV, it missed the refractive index measured below the gap by 3% on average."}, "notes": ["Those differ slightly, which adds to the error of any difference between the runs, and can by itself fail a check.", "In a magnet one shift for all transitions is crude, and those within an ion's own shell, which colour many such crystals, are missing. If p, d or f levels of W form a band edge, spin–orbit coupling mixes them, which can brighten a weak or forbidden transition, though not one that parity forbids.", "Spin–orbit coupling, which is left out, may change the gap and this spectrum.", "The onsets share the error of HSE06's gap. In our one test on a magnet of a 4d or 5d metal HSE06's gap was about 2 eV wider than the measured one, and in 44 magnetic insulators of 3d metals it missed by 0.7 eV on average.", "Coordinates of k are in the reciprocal axes of the conventional cell.", "The remaining notes are on the crystal's structure and ground state.", "The gap in r²SCAN+U may be too narrow, but a U on Mo or W can also open a gap in a crystal that is really a metal.", "The magnetic orders were compared without spin–orbit coupling, which is strong on W, and can change which is lowest.", "r²SCAN+U can choose the wrong magnetic order, or give one to a crystal that really has none."], "caution": "Some of these results are doubtful; see the notes after them.", "values": {"refractive_index_at_long_wavelengths": 2.38, "electronic_permittivity": 5.65, "refractive_index_at_589_nm": 2.46, "refractive_index_at_589_nm_by_polarisation": {"across c": 2.46, "along c": 2.47}, "birefringence_at_long_wavelengths": 0.009, "birefringence_at_589_nm": 0.015, "abbe_number": null, "onset_of_direct_absorption_at_1_per_μm_eV": 3.03, "onset_above_band_gap_eV": 0.54, "onset_of_direct_absorption_at_10_per_μm_eV": 4.67, "direct_absorption_at_589_nm_per_μm": 0, "efficiency_of_an_ideal_solar_cell_0.5_μm_thick_by_direct_absorption_percent": 3.3}, "structure": {"origin_choice": 2, "cell": {"a": 5.026, "c": 10.055}, "sites": [["Zr", "4a", 0, 0.75, 0.125], ["W", "4b", 0, 0.25, 0.375], ["O", "16f", 0.2561, 0, 0]], "relaxed_in": "r²SCAN+U (U = 3 eV on W)", "starting_structure": "a calculated one from the Alexandria database"}, "ground_state": {"method": "r²SCAN+U", "program": "dft", "energy_above_hull_meV_per_atom": 42, "magnetic_order": "ferromagnetic"}, "notes_on_the_results": {"notes": ["Every transition is moved down by 0.11 eV, which makes the least direct gap 2.96 eV, as in HSE06. The band gap in HSE06 is 2.49 eV, and without a phonon or the flip of a spin nothing is absorbed between the two.", "The transition across r²SCAN+U's least direct gap, at a point near k = (0.02, 0, 0.76), is weak: its Kane energy 2|p|²/m is 0.02 eV, as a mean over polarisations (0.00 across c and 0.06 along c). The first transition at that point whose mean Kane energy is 1 eV or more lies 1.74 eV higher.", "The polarisations' onsets lie close together: their spread, from where one reaches 1 per μm to where all do, is 0.03 eV.", "Up to 10 eV, the mean ε₂, smoothed, has peaks of 0.67 at 3.9 eV, 9.3 at 7.8 eV and 8.9 at 8.9 eV.", "The mean index rises by 0.0683 from 656 to 486 nm, for an Abbe number of 21.4, which doesn't count, since with the flip of a spin the crystal could absorb some of that light across its band gap.", "Sunlight (AM1.5G) offers 6.3 mA/cm² above the band gap of 2.49 eV, of which a film 500 nm thick on a mirror, with no reflection at its front, absorbs 1.7 by direct transitions. With only the radiative loss of a perfect absorber with that gap, a film's efficiency would be 3.3%.", "HSE06 can hold up moments and open a false gap in a compound of a 4d or 5d metal that is really a metal, as many ruthenates and molybdates are.", "The remaining notes are on the crystal's structure and ground state.", "One compound that might be among its lowest competing phases, W₈O₂₁ (from the Materials Project, space group Pbam, with 116 atoms in its primitive cell), went uncalculated, so the energy above the hull may be too low."]}, "run_times": {"this_property": ["HSE06 single point with band energies (12 atoms, 75 k-points, bands at 8 k-points, spin-polarised): 31 s on 16 vCPUs (Intel Xeon).", "PBEsol+U single point, 2 runs (12 atoms, 16 k-points, spin-polarised): 4 to 6 s each on 4 vCPUs (AMD EPYC).", "PBEsol+U search for the lowest filling of the orbitals (12 atoms, 16 k-points, spin-polarised, light settings): 2 s on 4 vCPUs (AMD EPYC).", "HSE06 single point with band energies (12 atoms, 75 k-points, bands at 8 k-points, spin-polarised): 1.8 min on 16 vCPUs (AMD EPYC).", "r²SCAN+U single point with independent-particle optics, 2 runs (12 atoms, 288 k-points, spin-polarised): 20 s (1 k-point for the optics, 38 empty bands) and 5.3 min (51 empty bands) on 4 vCPUs (AMD EPYC).", "Together these used 61 vCPU-minutes."]}}